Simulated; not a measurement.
{"fragment": "TiCpCl3", "formula": "TiC5H5Cl3", "covered_by": "CH3CH(CH2)CH3*, 5 in the cell, or 3.7 a nm²", "abbreviations": {"CH3CH(CH2)CH3": "isobutyl, C4H9", "Cp": "cyclopentadienyl, C5H5"}, "face": "γ-TiAl(110)", "about": "Part of a network of reactions for the thermal atomic layer deposition of TiAl on itself. The slab was cut from the crystal at rev-vdW-DF2's lattice (a = 2.808, c = 4.064 Å), and is 8.4 Å thick, with its lowest 57% of atoms held and Al outermost. Its indices are those of the usual four-atom cell, whose a is √2 times that one. In rev-vdW-DF2 it had the lowest surface energy, by only 1 to 3%, of 8 endings of 5 low-index faces that aren't polar, each in its smallest cell, at chemical potentials midway between those of the film's equilibria with its two neighbouring solids. In rev-vdW-DF2's tests of this slab with Cl, CO and an adatom, a finer k-mesh than the energies' moved an energy of adsorption by up to 0.02 eV (1.3%), a wider cell (where the site was the same) by 0.02 eV (1.4%), and more held layers by 0.09 eV (6.0%), where the percentages are of those energies' mean size. The film is taken to be this form of the crystal, though it may grow in another, or be amorphous. The clean slab has no moment in rev-vdW-DF2, but r²SCAN+rVV10 has a magnetic state that is 5 meV an atom lower, which isn't used.", "method": "Plane-wave PAW DFT in our DFT code. rev-vdW-DF2 made the structures and vibrations, from starts that learned potentials proposed, and r²SCAN+rVV10, optB88-vdW and RPBE are single points on those structures. optB88-vdW is close kin to rev-vdW-DF2, so their agreement shows little. RPBE has no dispersion, so it binds large fragments too weakly, to the slab and to each other. A star marks what is adsorbed. Energies are electronic, with no zero-point energy unless they say so. PET-MAD ran with D3 dispersion. The slab is Al48Ti36, with its lowest 48 atoms held, in a cell of 1.37 nm² by 30 Å, with a dipole correction. Its k-mesh is 2×2 shifted for structures and 3×3 for energies, which are extrapolated from a Gaussian smearing of 0.2 eV. Each energy had a search for lower electronic states. rev-vdW-DF2's also tested for a magnet, and the other methods have spin only where it found one. In a bond or a structure the slab's atoms are marked (s) and the layer's (l), and z is from the slab's highest atom under the layer alone. Atoms count as bonded within 1.22 times the sum of their covalent radii plus 0.1 Å, and hollows of different stacking aren't told apart. Wavenumbers are with the slab held still, so by the reduced mass the stretch of a bond to one of its atoms is too low, by up to about half where that atom is much the lighter. The layer is held still too, so the stretch of a heavy atom's bond to one of its light atoms can be several times too low. The layer's copies are spectators, and whatever the equation names is added to them. Every structure has that same count, which stay whole on the slab but are arranged anew, and its energy is taken against the layer alone, as its own search arranged it, which needn't be the lowest way. What is added can squeeze the spectators into the rest of a small cell, which can cost more than on a wide face at this coverage. Only a metal atom that is added, bare or in a complex, may bond to spectators, and not if one of its ligands is their like. Any other bond to one counts as another species, and so as another step. Whether such a layer would form, or last at a process's temperature, isn't tested here.", "the_layer_alone_in_rev-vdW-DF2": {"copies_by_their_bonds": {"C to 1 Al": 4, "C to 1 Al; C to 1 Al and 2 Ti; H to 1 Ti (×2)": 1}, "it_rebuilds_the_face": "It moves atoms of the slab by up to about 1.4 Å."}, "known_errors": ["Against 9 binding energies of H, O and small molecules on Ru, Rh and Ir, derived from measurements, the mean absolute error was 0.33 eV (29% of the mean size) in rev-vdW-DF2, 0.49 (43%) in r²SCAN+rVV10, 0.33 (29%) in optB88-vdW and 0.29 (25%) in RPBE. In rev-vdW-DF2, all of them were too strong. RPBE's error is mostly that of NH₃ and two alkanes, which it binds too weakly or not at all. In rev-vdW-DF2, 7 differences between them of over 0.2 eV (0.61 on average) were 25% off, and 100% had the right sign. So rev-vdW-DF2 missed our pass mark (0.2 eV and 25%, with differences under 50% off and 85% right in sign). Trends between faces are barely tested. No measured case had a halogen, a precursor or a large ligand, or was on Mo or a compound.", "In all 26 whole reactions that were checked against tabulated enthalpies (of metal halides, carbonyls and RuO₄), all four methods put the way from the gaseous precursor to the film too far uphill, by a mean 1.6 to 1.9 eV a molecule (47% to 57% of the mean size). Their spread doesn't show this error, and how it's shared among the steps is unknown.", "That check is of clean faces. Among spectators only two values were checked, water's binding among O on Ru and CO's barrier to burning among O on Rh (with 0.44 of a layer, against the measured 0.5), and the mean absolute error was 0.18 eV (20% of the mean size) in rev-vdW-DF2, 0.33 (37%) in r²SCAN+rVV10, 0.18 (21%) in optB88-vdW and 0.27 (30%) in RPBE. These are too few for a pass.", "A lower arrangement may exist. A fragment that is no step's reactant has seldom had such a start.", "Of 161 random states and tops on covered faces, a search twice as long from another seed found one lower by over 0.1 eV for 29 (18%), by 1.12 eV at most, and only a higher one for 25. It found one for 1 of the 2 that had none.", "In 14 random cases with no spin in the narrower cells, VASP's r²SCAN+rVV10 gave the saddles' heights over their two ends within 0.008 eV of this program's on average (1.0% of their mean size), and 0.04 eV at worst."], "search": "The learned potential PET-MAD relaxed 112 starts, and then 64 changes to the lowest. The starts brought the free molecule down onto the layer or into a hole in it, or took its poses from the clean face, so a lower form may lie behind a barrier. Some were set aside, as one of the slab's atoms left its site (6 starts); a spectator rose out of contact with the slab (1 start); two spectators came within bonding distance (1 start). Another learned potential relaxed the lowest again. DFT relaxed 6 of the proposed structures.", "reaction": "TiCpCl3(g) → TiCpCl3*", "its_energy_eV": {"covered": {"rev-vdW-DF2": -0.52, "r²SCAN+rVV10": -0.54, "optB88-vdW": -0.74, "RPBE": 0.43, "range": "1.17 eV, 210% of their mean size (0.22 eV without RPBE)", "signs": "differ, but only by RPBE's"}, "clean": {"rev-vdW-DF2": -0.93, "optB88-vdW": -1.08, "RPBE": -0.22}}, "rise_from_the_clean_face_eV": {"rev-vdW-DF2": 0.41, "optB88-vdW": 0.34, "RPBE": 0.64, "range": "0.30 eV, 65% of their mean size (0.07 eV without RPBE)", "signs": "agree"}, "in_rev-vdW-DF2": {"bonded": "it lies clear of the slab", "bonded_on_the_clean_face": "Cl to 1 Al (×2)", "bonds_to_the_slab_Å": "none, and the nearest contact is 4.71 Å", "own_bonds_Å": {"Ti1–C2": 2.37, "Ti1–C4": 2.35, "C2–C4": 1.42, "Ti1–C6": 2.37, "C4–C6": 1.42, "Ti1–C8": 2.37, "C6–C8": 1.42, "Ti1–C10": 2.37, "C2–C10": 1.42, "C8–C10": 1.42, "Ti1–Cl12": 2.24, "Ti1–Cl13": 2.24, "Ti1–Cl14": 2.24}, "bader_charge_e": -0.1, "bader_charges_e": {"Ti1": 1.83, "C2": -0.12, "C4": -0.14, "C6": -0.12, "C8": -0.13, "C10": -0.13, "Cl12": -0.55, "Cl13": -0.55, "Cl14": -0.55}, "work_function_eV": {"the_layer_alone": 4.2, "with_it": 3.96}, "wavenumbers_cm-1": "18 21 30 33 46 57 62 119 122 145 147 159 258 279 308 412 412 428 592 593 806 815 826 831 832 906 908 1011 1017 1060 1062 1129 1256 1362 1363 1430 1435 3136 3139 3148 3161 3167", "to_the_nearest_spectators_Å": ["Cl12–H(l) 2.68", "Cl12–H(l) 2.69", "Cl12–H(l) 2.78"], "structure_Å": "Ti1 0.00 0.00 5.87; C2 -0.76 1.61 7.43; H3 -0.13 2.46 7.65; C4 -0.73 0.35 8.08; H5 -0.06 0.07 8.89; C6 -1.69 -0.49 7.46; H7 -1.88 -1.53 7.70; C8 -2.29 0.24 6.41; H9 -3.03 -0.14 5.70; C10 -1.72 1.54 6.39; H11 -1.95 2.33 5.67; Cl12 -0.51 0.24 3.70; Cl13 0.53 -2.17 6.02; Cl14 1.98 1.03 6.04; H(l) -1.22 -2.22 2.88; H(l) -1.95 2.48 3.31; H(l) 2.20 0.63 3.23"}, "notes": ["TiCpCl3* is bound differently on the clean face (Cl to 1 Al (×2)), so the two faces' values are of unlike states."], "doubts": ["Some of these results are doubtful; see the notes after them."], "notes_on_the_results": {"doubts": ["TiCpCl3*, with the layer, moves an atom of the slab by about 1.4 Å, so it doesn't simply lie on the face as that was cut.", "TiCpCl3* on the clean face has a moment, but r²SCAN+rVV10 would make the whole slab a magnet. So that method ran without spin, and its energy includes rev-vdW-DF2's change with spin, of -0.10 eV.", "TiCpCl3* on the clean face has a moment in RPBE that differs from rev-vdW-DF2's by over 2 μB, so that energy may include the slab's own magnetism."]}, "run_times": ["a search for a fragment's layers with the learned potential PET-MAD (214 atoms): 9,742 s on 16 vCPUs (AMD EPYC).", "anneals by molecular dynamics, and relaxations with a learned potential, and not DFT (149 atoms): 112 s on one shared H100.", "relaxations with a learned potential, and not DFT, 2 runs (149 to 163 atoms): 2 s each on one shared H100.", "rev-vdW-DF2 relaxation of a slab in our DFT code, 10 runs (149 to 163 atoms): 133 to 2,117 s each on 16 vCPUs (AMD EPYC, Intel Xeon).", "rev-vdW-DF2 single point on a slab in our DFT code, with a search for lower electronic states, 4 runs (149 to 163 atoms): 43 to 1,130 s each on 16 vCPUs (AMD EPYC, Intel Xeon).", "a search for a fragment's poses with the learned potential PET-MAD (98 atoms): 738 s on 16 vCPUs (AMD EPYC).", "a search for a fragment's poses among spectators with the learned potential PET-MAD (163 atoms): 1,996 s on 16 vCPUs (AMD EPYC).", "r²SCAN+rVV10 single point on a slab in our DFT code, with a search for lower electronic states, 2 runs (149 to 163 atoms): 194 to 225 s each on 16 vCPUs (AMD EPYC).", "optB88-vdW single point on a slab in our DFT code, with a search for lower electronic states, 2 runs (149 to 163 atoms): 149 to 222 s each on 16 vCPUs (Intel Xeon).", "RPBE single point on a slab in our DFT code, with a search for lower electronic states, 2 runs (149 to 163 atoms): 93 to 108 s each on 16 vCPUs (AMD EPYC, Intel Xeon).", "rev-vdW-DF2 force constants of an adsorbate by finite differences in our DFT code, 3 runs (163 atoms): 426 to 2,021 s each on 16 vCPUs (AMD EPYC, Intel Xeon)."]}